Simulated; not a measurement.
{"formula": "RhBiAs", "space_group": "P2_1/c", "property": "electric field gradients and quadrupole couplings", "method": {"name": "r²SCAN", "program": "dft", "known_error": "In our tests on 74 crystals, 83 quadrupole couplings of various elements lay typically 10% from the measured ones, and within 25% four times in five, though small ones can be far off."}, "notes": ["The gradients are for atoms at rest. Vzz is the tensor's principal value of largest size. A coupling is the size of eQVzz/h, for the isotope's tabulated quadrupole moment Q (Stone, IAEA, INDC(NDS)-0833, 2021, and for Bi arXiv:2503.19488). The gradients are calculated with harder PAW data than usual, which can change the gradients at elements other than Bi by about a tenth.", "Spin–orbit coupling is left out, which can move the gradients at and beside Bi. In our tests it moved some heavy elements' by next to nothing, and Bi's in Bi₂Se₃ by over half."], "caution": "Some of these results are doubtful; see the notes after them.", "structure": {"cell": {"a": 6.537, "b": 6.472, "c": 6.566, "beta": 114.91}, "sites": [["Rh", "4e", 0.2052, 0.0154, 0.2037], ["Bi", "4e", 0.3452, 0.6302, 0.138], ["As", "4e", 0.1488, 0.1403, 0.832]], "relaxed_in": "r²SCAN", "starting_structure": "a calculated one from the Alexandria database"}, "values": {"sites": {"Rh": {"Vzz_1e21_V_per_m2": -3.91, "asymmetry": 0.85}, "Bi": {"Vzz_1e21_V_per_m2": -24.5, "asymmetry": 0.94, "Vzz_axis": "towards a neighbouring Rh", "isotope": "209Bi", "quadrupole_coupling_size_MHz": 250, "highest_NQR_line_MHz": 38.4}, "As": {"Vzz_1e21_V_per_m2": -11.7, "asymmetry": 0.55, "isotope": "75As", "quadrupole_coupling_size_MHz": 88.1, "highest_NQR_line_MHz": 46.2}}}, "ground_state": {"method": "r²SCAN", "program": "dft", "energy_above_hull_meV_per_atom": 0, "magnetic_order": "none"}, "notes_on_the_results": {"notes": ["By Löwdin's projections, Bi's p orbital along the axis of Vzz holds 1.09 electrons, and the two across it 0.98 each on average. These counts move charge from anions to cations, so they compare only between sites with like neighbours, and to about 0.03 electron. In our tests an imbalance of under 0.2 electron followed the gradient poorly.", "At Rh and As, a coarser mesh of k-points may change the gradient by up to a quarter, or by 0.04 × 10²¹ V/m² where it is small.", "Where the asymmetry is near 1, Vzz's sign and axis say little.", "The remaining notes are on the crystal's structure and ground state.", "The ground state's bands, in r²SCAN, touch or overlap only slightly, and that functional can close a real gap."]}, "run_times": {"this_property": ["r²SCAN single point with electric field gradients, 2 runs (12 atoms, 800 eV cutoff): 56 s (360 k-points) and 67 s (720 k-points) on 16 vCPUs.", "r²SCAN single point (12 atoms, 360 k-points): 20 s on 16 vCPUs (AMD EPYC).", "Together these used 38 vCPU-minutes."]}}